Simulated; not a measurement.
{"material": "amorphous Sr₀.₈La₀.₂O₀.₈N₀.₂ on monolayer MoS₂", "family": "amorphous insulators on monolayer channels", "design": {"channel": "MoS2", "host": "Sr", "guest": "La", "share": 0.2, "nitrogen": 0.2}, "what": "one cell of amorphous Sr₀.₈La₀.₂O₀.₈N₀.₂", "formula": "La10Sr40N10O40", "method": "Quenched from the melt with the learned potential PET-MAD, which also gave the vibrations, and relaxed with its cell in r²SCAN (our DFT code). The gap with vibrations is from one snapshot, so its difference from the gap at rest is noisy. A gap is at Γ. It passes over one filled level for every 20 anions, and up to as many empty ones that are spread over fewer than ten atoms. The optical permittivity is from r²SCAN in VASP.", "check_against_measurements": {"summary": "This method failed its check, against 20 barriers for holes by photoemission on MoS₂ and WS₂ of one or more layers. A change of insulator was 1.31 eV off (root mean square), where 0.5 was allowed and predicting no change gives 1.28. The values were 1.0 eV off, and the worst, one each of TiO₂ and ZnO, 2.5 eV. Three changes of channel on silica were 0.95 eV off, against 0.57. Six conduction edges by internal photoemission were from 0.4 eV too low to 1.4 eV too high. These figures are from before hydrogen was tethered to the anions in the melt. The channel's gap, which the barrier for electrons subtracts, is unchecked, as are the density, the permittivity and the bonds.", "properties": {}}, "caveats": ["By our own rule, a cell is partly crystallised if its cations' strongest Bragg peak is over half a perfect crystal's. Glassy ones have 0.15 to 0.4 of it, and some lie between.", "The hybrid's gaps of these glasses can miss those of real films by about 2 eV either way. Silica's is 9.9 eV against a measured 8.9 (Afanas'ev and Stesmans, 2000)."], "quench_ps": 13.8, "partly_crystallised": true, "gap_ev": {"r2scan": 0.992, "hse06": 1.56, "dielectric_dependent_pbe0": 1.998, "dielectric_dependent_pbe0_with_vibrations": 1.834}, "cations": {"La": {"anions_around": 5.4, "median_bond_angstrom": 2.454}, "Sr": {"anions_around": 4.65, "median_bond_angstrom": 2.514}}, "largest_force_left_ev_angstrom": 0.039, "structure_from_learned_potential": {"lattice_angstrom": [[13.03, 0.0, 0.0], [0.0, 13.03, 0.0], [0.0, 0.0, 13.03]], "sites_fractional": [["Sr", 0.5819, 0.8611, 0.101], ["Sr", 0.1595, 0.9526, 0.2302], ["N", 0.4971, 0.5055, 0.8828], ["O", 0.3292, 0.9411, 0.2948], ["Sr", 0.4198, 0.4068, 0.4348], ["Sr", 0.6082, 0.9008, 0.7527], ["N", 0.2017, 0.1597, 0.1829], ["Sr", 0.9709, 0.8529, 0.7359], ["O", 0.7628, 0.8588, 0.1417], ["O", 0.4345, 0.2266, 0.0945], ["La", 0.9602, 0.9005, 0.3974], ["O", 0.9805, 0.987, 0.182], ["Sr", 0.7307, 0.7929, 0.3192], ["O", 0.6466, 0.4014, 0.6646], ["O", 0.314, 0.7546, 0.9012], ["La", 0.1025, 0.4391, 0.086], ["Sr", 0.5127, 0.6318, 0.3038], ["Sr", 0.2877, 0.3334, 0.2437], ["N", 0.4171, 0.2154, 0.3435], ["Sr", 0.809, 0.0148, 0.6077], ["O", 0.512, 0.5629, 0.4987], ["O", 0.6546, 0.3094, 0.0286], ["Sr", 0.3528, 0.737, 0.7201], ["La", 0.27, 0.2285, 0.0188], ["N", 0.1351, 0.2488, 0.1436], ["O", 0.0365, 0.3481, 0.6929], ["Sr", 0.7967, 0.8874, 0.9401], ["O", 0.7553, 0.6296, 0.5874], ["O", 0.2806, 0.5585, 0.6937], ["Sr", 0.9431, 0.8066, 0.1421], ["Sr", 0.294, 0.5186, 0.8813], ["O", 0.8271, 0.4808, 0.8211], ["La", 0.5648, 0.273, 0.272], ["N", 0.9911, 0.8428, 0.9429], ["N", 0.6338, 0.3186, 0.4258], ["N", 0.7917, 0.9625, 0.4064], ["Sr", 0.1508, 0.967, 0.5733], ["O", 0.2066, 0.9153, 0.0461], ["O", 0.623, 0.8342, 0.9272], ["Sr", 0.7844, 0.6571, 0.7607], ["Sr", 0.2394, 0.178, 0.4326], ["La", 0.1391, 0.7499, 0.9815], ["La", 0.0501, 0.4262, 0.3683], ["O", 0.1665, 0.5023, 0.2378], ["O", 0.0152, 0.2587, 0.3973], ["O", 0.0936, 0.5629, 0.4856], ["Sr", 0.0644, 0.0152, 0.9974], ["O", 0.2328, 0.366, 0.4315], ["Sr", 0.841, 0.5572, 0.2703], ["Sr", 0.144, 0.6875, 0.61], ["O", 0.206, 0.106, 0.9015], ["O", 0.4493, 0.4485, 0.2491], ["Sr", 0.0058, 0.5063, 0.8116], ["Sr", 0.3353, 0.8143, 0.1538], ["O", 0.6256, 0.03, 0.6064], ["O", 0.9184, 0.7244, 0.3224], ["Sr", 0.8196, 0.2713, 0.399], ["Sr", 0.8288, 0.3189, 0.0902], ["La", 0.0209, 0.1568, 0.2537], ["O", 0.9445, 0.4323, 0.1829], ["O", 0.9689, 0.6462, 0.6989], ["Sr", 0.1419, 0.6682, 0.323], ["La", 0.6826, 0.4856, 0.4838], ["O", 0.5335, 0.7275, 0.7123], ["O", 0.4772, 0.7009, 0.12], ["Sr", 0.4888, 0.4055, 0.0501], ["O", 0.4451, 0.9821, 0.0637], ["La", 0.9201, 0.6439, 0.5169], ["Sr", 0.0052, 0.1836, 0.5617], ["O", 0.1894, 0.1558, 0.6014], ["Sr", 0.6641, 0.4038, 0.8563], ["O", 0.1137, 0.5648, 0.952], ["O", 0.1307, 0.7562, 0.1638], ["Sr", 0.4963, 0.5228, 0.6913], ["Sr", 0.5783, 0.1375, 0.0302], ["O", 0.0043, 0.0345, 0.6822], ["N", 0.283, 0.41, 0.0403], ["Sr", 0.1154, 0.1737, 0.7616], ["O", 0.0933, 0.0347, 0.3979], ["Sr", 0.3282, 0.9582, 0.9264], ["O", 0.8462, 0.2036, 0.2235], ["O", 0.555, 0.8228, 0.3926], ["O", 0.3238, 0.6937, 0.3052], ["O", 0.5956, 0.0878, 0.2214], ["O", 0.8178, 0.2122, 0.5818], ["Sr", 0.6046, 0.7236, 0.5427], ["Sr", 0.3692, 0.8232, 0.4257], ["Sr", 0.6306, 0.2262, 0.5954], ["Sr", 0.5037, 0.69, 0.9293], ["O", 0.2709, 0.8224, 0.5843], ["La", 0.4009, 0.0825, 0.2164], ["Sr", 0.5999, 0.0044, 0.4251], ["O", 0.7879, 0.8637, 0.7493], ["N", 0.8749, 0.468, 0.4391], ["Sr", 0.852, 0.3848, 0.6541], ["Sr", 0.7819, 0.0327, 0.2197], ["Sr", 0.182, 0.4239, 0.5996], ["O", 0.6877, 0.6144, 0.3476], ["Sr", 0.3293, 0.5669, 0.1637], ["N", 0.014, 0.8159, 0.539]]}, "structure_after_r2scan": {"lattice_angstrom": [[13.26, 0.051, 0.157], [0.051, 12.716, 0.034], [0.157, 0.034, 13.027]], "sites_fractional": [["Sr", 0.5843, 0.8604, 0.1083], ["Sr", 0.1607, 0.9566, 0.2316], ["N", 0.4942, 0.5086, 0.8797], ["O", 0.3227, 0.9439, 0.3047], ["Sr", 0.4134, 0.4142, 0.436], ["Sr", 0.6114, 0.9053, 0.7599], ["N", 0.1993, 0.1592, 0.1844], ["Sr", 0.9705, 0.8467, 0.7407], ["O", 0.7669, 0.8567, 0.1424], ["O", 0.4321, 0.2265, 0.0985], ["La", 0.9601, 0.9006, 0.3919], ["O", 0.9811, 0.982, 0.1912], ["Sr", 0.7359, 0.7854, 0.3194], ["O", 0.647, 0.4019, 0.6629], ["O", 0.3169, 0.7618, 0.8978], ["La", 0.1001, 0.4393, 0.0849], ["Sr", 0.5143, 0.6311, 0.298], ["Sr", 0.2894, 0.3325, 0.2406], ["N", 0.4176, 0.2156, 0.3486], ["Sr", 0.805, 0.0092, 0.6067], ["O", 0.5156, 0.5714, 0.4965], ["O", 0.6466, 0.3122, 0.0332], ["Sr", 0.3589, 0.7299, 0.7197], ["La", 0.2738, 0.2284, 0.0162], ["N", 0.1395, 0.2505, 0.1456], ["O", 0.0304, 0.3552, 0.716], ["Sr", 0.8, 0.8863, 0.9433], ["O", 0.7523, 0.6424, 0.575], ["O", 0.2904, 0.5449, 0.6901], ["Sr", 0.9471, 0.8012, 0.1406], ["Sr", 0.2953, 0.5162, 0.8803], ["O", 0.8141, 0.4839, 0.8195], ["La", 0.5642, 0.2769, 0.2747], ["N", 0.9976, 0.8461, 0.9446], ["N", 0.6388, 0.3174, 0.4231], ["N", 0.7934, 0.9623, 0.4068], ["Sr", 0.1494, 0.9537, 0.5682], ["O", 0.2093, 0.9209, 0.0486], ["O", 0.6267, 0.8394, 0.9338], ["Sr", 0.7717, 0.6594, 0.7531], ["Sr", 0.2402, 0.1737, 0.4328], ["La", 0.1455, 0.7518, 0.9832], ["La", 0.0647, 0.4269, 0.3815], ["O", 0.1562, 0.5056, 0.24], ["O", 0.0131, 0.2584, 0.3944], ["O", 0.0953, 0.5548, 0.4982], ["Sr", 0.067, 0.0203, 0.001], ["O", 0.2332, 0.364, 0.4307], ["Sr", 0.8509, 0.5487, 0.2622], ["Sr", 0.1476, 0.6738, 0.6194], ["O", 0.2039, 0.11, 0.8981], ["O", 0.4438, 0.4524, 0.2511], ["Sr", 0.9906, 0.5129, 0.8273], ["Sr", 0.3362, 0.8194, 0.1557], ["O", 0.6251, 0.0212, 0.604], ["O", 0.9209, 0.7216, 0.3201], ["Sr", 0.8224, 0.2722, 0.3992], ["Sr", 0.8224, 0.3132, 0.0731], ["La", 0.0175, 0.1611, 0.2494], ["O", 0.9291, 0.4488, 0.1252], ["O", 0.9625, 0.6485, 0.7021], ["Sr", 0.1404, 0.6762, 0.3323], ["La", 0.6852, 0.491, 0.477], ["O", 0.5381, 0.733, 0.7167], ["O", 0.4733, 0.6999, 0.119], ["Sr", 0.4852, 0.4111, 0.0526], ["O", 0.4422, 0.9748, 0.0694], ["La", 0.9241, 0.6426, 0.5181], ["Sr", 0.0039, 0.1649, 0.5496], ["O", 0.1786, 0.1911, 0.603], ["Sr", 0.6579, 0.4013, 0.8559], ["O", 0.1206, 0.5673, 0.9478], ["O", 0.1362, 0.7564, 0.1671], ["Sr", 0.4978, 0.5186, 0.6883], ["Sr", 0.5771, 0.1381, 0.033], ["O", 0.0102, 0.0247, 0.6781], ["N", 0.285, 0.412, 0.0416], ["Sr", 0.0975, 0.1721, 0.7651], ["O", 0.0879, 0.0378, 0.4056], ["Sr", 0.3288, 0.9618, 0.9272], ["O", 0.8475, 0.2093, 0.2204], ["O", 0.5565, 0.8245, 0.3829], ["O", 0.3219, 0.6934, 0.3099], ["O", 0.5971, 0.085, 0.2203], ["O", 0.8204, 0.2072, 0.5818], ["Sr", 0.6016, 0.7359, 0.5435], ["Sr", 0.3716, 0.8196, 0.4283], ["Sr", 0.634, 0.2257, 0.5949], ["Sr", 0.5038, 0.6943, 0.929], ["O", 0.2744, 0.8169, 0.5902], ["La", 0.4038, 0.0818, 0.2213], ["Sr", 0.6029, 0.008, 0.421], ["O", 0.7896, 0.863, 0.7525], ["N", 0.8777, 0.4689, 0.4363], ["Sr", 0.8538, 0.3799, 0.66], ["Sr", 0.7833, 0.034, 0.2187], ["Sr", 0.1827, 0.3958, 0.6134], ["O", 0.6892, 0.6026, 0.3253], ["Sr", 0.3199, 0.5709, 0.1669], ["N", 0.0305, 0.8073, 0.5258]]}, "run_times": ["r²SCAN and HSE06 on the channel in our DFT code, 2 runs (3 to 12 atoms): 8 to 30 s each on 16 vCPUs (AMD EPYC, Intel Xeon).", "melt, quench and vibrations of the glass with PET-MAD, 6 runs (100 atoms): 963 to 1,903 s each on 4 vCPUs (AMD EPYC, Intel Xeon).", "r²SCAN relaxation of the glass in our DFT code, 6 runs (100 atoms): 380 to 931 s each on 16 vCPUs (AMD EPYC, Intel Xeon).", "levels of the glass in our DFT code, once with HSE06 and twice with dielectric-dependent PBE0, 6 runs (100 atoms): 345 to 885 s each on 16 vCPUs (AMD EPYC, Intel Xeon).", "melt and quench of the film with PET-MAD, 16 runs (122 atoms): 843 to 2,478 s each on 4 vCPUs (AMD EPYC, Intel Xeon).", "relaxation of the sheet on the film with PET-MAD and D3, 16 runs (158 atoms): 174 to 564 s each on 4 vCPUs (AMD EPYC, Intel Xeon).", "r²SCAN+rVV10 relaxation of the stack in our DFT code, 16 runs (158 atoms): 90 to 187 s each on 16 vCPUs (AMD EPYC, Intel Xeon)."]}